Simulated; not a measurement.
{"step": "AlBr* → Al* + Br*", "face": "Al₃Sc(111)", "about": "Part of a network of reactions for the thermal atomic layer deposition of Al3Sc on itself. The slab was cut from the crystal at rev-vdW-DF2's lattice (a = 4.094 Å), and is 7.3 Å thick, with its lowest 50% of atoms held and Al and Sc outermost. In rev-vdW-DF2 it had the lowest surface energy of 9 endings of 5 low-index faces that aren't polar, each in its smallest cell, at chemical potentials midway between those of the film's equilibria with its two neighbouring solids. In rev-vdW-DF2's tests of this slab with Cl, CO and an adatom, a finer k-mesh than the energies' moved an energy of adsorption by up to 0.03 eV (2.3%), a wider cell (where the site was the same) by 0.04 eV (2.8%), and more held layers by 0.11 eV (7.6%), where the percentages are of those energies' mean size.", "method": "Plane-wave PAW DFT in our DFT code. rev-vdW-DF2 made the structures and vibrations, from starts that learned potentials proposed, and r²SCAN+rVV10, optB88-vdW and RPBE are single points on those structures. optB88-vdW is close kin to rev-vdW-DF2, so their agreement shows little, and RPBE has no dispersion, so it binds large fragments too weakly. A star marks what is adsorbed. Each fragment is alone in its cell on a clean face, where a film that grows is crowded and rough. Energies are electronic, with no zero-point energy unless they say so. The slab is Al48Sc16, with its lowest 32 atoms held, in a cell of 1.16 nm² by 25 Å, with a dipole correction. Its k-mesh is 2×2 shifted for structures and 3×3 shifted for energies, which are extrapolated from a Gaussian smearing of 0.2 eV. Each energy had a search for lower electronic states. rev-vdW-DF2's also tested for a magnet, and the other methods have spin only where it found one. Wavenumbers are with the slab held still, so by the reduced mass the stretch of a bond to one of its atoms is too low, by up to about half where that atom is much the lighter. Reactants and products are each at their lowest found, and apart, from runs that aren't among those timed here. Free molecules and solids were relaxed in rev-vdW-DF2 too, in cells and meshes of their own, and each method has one cutoff for them and the slab. Atoms count as bonded within 1.22 times the sum of their covalent radii plus 0.1 Å, and hollows of different stacking aren't told apart.", "search": "The learned potential PET-MAD began 18 scans and 40 guesses with the bonds half made, and refined the lowest, which it also tried at 24 other places. Another learned potential climbed from 32 copies of the lowest tops. DFT tried 3 of the lowest paths, and a lower one may exist. Moves between sites and conformers are taken to be faster than the step. One calculator jumped between all these structures, which is the likely cause of any warning on its trajectory's energy.", "known_errors": ["Against 15 barriers of small molecules on Ru, Rh, Ir and NiAl, derived from measurements (three are those of functionals that match molecular beams, one of them RPBE), the mean absolute error was 0.41 eV (46% of the mean size) in rev-vdW-DF2, 0.50 (55%) in r²SCAN+rVV10, 0.35 (39%) in optB88-vdW and 0.16 (18%) in RPBE. On average rev-vdW-DF2 put the 7 from the gas 0.56 eV (77%) too low, the 5 splittings on the surface 0.29 eV (31%) too low and the 3 recombinations 0.28 eV (22%) too high. In rev-vdW-DF2, 29 differences between them of over 0.2 eV (0.87 on average) were 58% off, and 86% had the right sign. So rev-vdW-DF2 missed our pass mark (0.2 eV and 25%, with differences under 50% off and 85% right in sign). RPBE met it. Trends between faces are barely tested. No measured case had a halogen, a precursor or a large ligand, or was on Mo or a silicide.", "In all 26 whole reactions that were checked against tabulated enthalpies (of metal halides, carbonyls and RuO₄), all four methods put the way from the gaseous precursor to the film too far uphill, by a mean 1.6 to 1.9 eV a molecule (47% to 57% of the mean size). Their spread doesn't show this error, and how it's shared among the steps is unknown.", "A random 162 steps were searched again on PET-MAD alone, about three times as hard and from another seed. In rev-vdW-DF2 its top was over 0.1 eV lower (about 14% of a typical barrier) in 24, and that much higher in 11. Only 10 of the lower ones were converged saddles that lead to the products, and those were at most 0.5 eV lower.", "As a test of the program alone, VASP made r²SCAN+rVV10 single points on the same structures for 1099 steps of smaller fragments without spin. Its barriers differed from our DFT code's by a mean 0.004 eV (0.6% of their mean size), and by at most 0.03."], "outcome": "The top is a saddle that was converged on DFT's forces, with a negative curvature along its mode. DFT relaxations from its two sides gave the structures before and after it. Those could stop at 0.05 eV/Å, so either may be a shelf and no true minimum.", "top_above_the_reactants_eV": {"rev-vdW-DF2": 0.13, "r²SCAN+rVV10": 0.32, "optB88-vdW": 0.11, "RPBE": 0.42, "range": "0.31 eV, 127% of their mean size (0.21 eV without RPBE)"}, "top_above_the_free_molecule_eV": {"rev-vdW-DF2": -1.9, "r²SCAN+rVV10": -2.23, "optB88-vdW": -1.87, "RPBE": -1.4, "range": "0.83 eV, 45% of their mean size (0.36 eV without RPBE)", "signs": "agree"}, "reaction_energy_eV": {"rev-vdW-DF2": -0.16, "r²SCAN+rVV10": -0.09, "optB88-vdW": -0.16, "RPBE": 0.17, "range": "0.33 eV, 228% of their mean size (0.07 eV without RPBE)", "signs": "differ, but only by RPBE's"}, "rates": {"about": "By transition-state theory, at kT/h over the highest in free energy of the top and the two sides, with no tunnelling, diffusion or count of equivalent paths. Where two fragments meet, a constant is per site, and is to be multiplied by both coverages. The adsorbate's atoms vibrate harmonically on a rigid slab, with imaginary modes and those under 50 cm⁻¹ raised to that, which understates the entropy of what is loosely bound.", "°C": [200, 300, 400], "forward": {"rev-vdW-DF2_zero_point_change_to_the_top_eV": -0.02, "rev-vdW-DF2_prefactor_over_the_top_at_300_°C_per_s": "2.5e+12", "log10_rate_constant_per_s": {"rev-vdW-DF2": [11.1, 11.4, 11.5], "r²SCAN+rVV10": [9.1, 9.7, 10.1], "optB88-vdW": [11.4, 11.6, 11.7], "RPBE": [8.1, 8.9, 9.4], "range": [3.3, 2.7, 2.3], "range_without_RPBE": [2.3, 1.9, 1.6]}}, "backward": {"rev-vdW-DF2_zero_point_change_to_the_top_eV": -0.01, "rev-vdW-DF2_prefactor_over_the_top_at_300_°C_per_s": "2.7e+12", "log10_rate_constant_per_s": {"rev-vdW-DF2": [9.4, 9.9, 10.3], "r²SCAN+rVV10": [8.2, 8.9, 9.5], "optB88-vdW": [9.7, 10.1, 10.5], "RPBE": [9.8, 10.3, 10.6], "range": [1.6, 1.4, 1.1], "range_without_RPBE": [1.5, 1.2, 1.0]}}, "from_the_gas": {"about": "Of an ideal gas that is trapped at every collision, and then either leaves or takes this step, on 15 sites a nm².", "collisions_per_site_and_s_at_10_Pa": [7800.0, 7100.0, 6500.0], "log10_chance_per_collision": {"rev-vdW-DF2": [0.0, 0.0, 0.0], "r²SCAN+rVV10": [0.0, 0.0, 0.0], "optB88-vdW": [0.0, 0.0, 0.0], "RPBE": [0.0, 0.0, 0.0], "range": [0.0, 0.0, 0.0], "range_without_RPBE": [0.0, 0.0, 0.0]}}}, "in_rev-vdW-DF2": {"apart": {"AlBr*": "Al to 3 Al", "Al*": "Al to 3 Al", "Br*": "Br to 2 Al and 1 Sc"}, "along_the_path": {"before": {"eV_against_the_top_on_the_structures_mesh": -0.04, "parting_Al1–Br2_Å": 2.55, "bonded": "Al to 3 Al and 1 Sc; Br to 1 Sc"}, "top": {"eV_against_the_top_on_the_structures_mesh": 0.0, "parting_Al1–Br2_Å": 3.08, "bonded": "Al to 3 Al and 1 Sc; Br to 1 Sc"}, "after": {"eV_against_the_top_on_the_structures_mesh": -0.24, "parting_Al1–Br2_Å": 4.45, "bonded": "Al to 3 Al; Br to 2 Al and 1 Sc"}}, "at_the_top": {"bonds_to_the_slab_Å": {"Al1–Al(s)": [2.6, 2.6, 2.74], "Al1–Sc(s)": [3.44], "Br2–Sc(s)": [2.58]}, "bader_charge_e": -0.45, "bader_charges_e": {"Al1": 0.21, "Br2": -0.66}, "work_function_eV": {"clean": 4.43, "with_it": 4.7}, "d_band_centre_of_the_bonded_atoms_when_clean_eV": 1.95, "largest_move_of_a_slab_atom_Å": 0.3, "wavenumbers_cm-1": "40i 25 97 151 181 208", "structure_Å": "Al1 0.00 0.00 1.75; Br2 2.54 -1.47 2.68; Sc(s) 2.62 -1.51 0.10; Al(s) -0.27 -1.73 -0.18; Al(s) -1.81 1.04 -0.04; Al(s) 1.37 1.10 -0.17"}}, "notes": ["No barrier was sought between the gas and its adsorbed state."], "run_times": ["a search for a fragment's poses with the learned potential PET-MAD (66 atoms): 170 s on 16 vCPUs (AMD EPYC).", "a search for a step's saddles with the learned potential PET-MAD (66 atoms): 534 s on 16 vCPUs (Intel Xeon).", "rev-vdW-DF2 search for a saddle and its ends in our DFT code, with the learned potential PET-MAD choosing the steps, 2 runs (66 atoms): 262 to 601 s each on 16 vCPUs (AMD EPYC).", "rev-vdW-DF2 relaxation of a slab in our DFT code (64 atoms): 17 s on 16 vCPUs (AMD EPYC).", "rev-vdW-DF2 single point on a slab in our DFT code, with a search for lower electronic states, 3 runs (64 to 66 atoms): 14 to 135 s each on 16 vCPUs (AMD EPYC).", "r²SCAN+rVV10 single point on a slab in our DFT code, with a search for lower electronic states, 2 runs (64 to 66 atoms): 59 to 80 s each on 16 vCPUs (AMD EPYC).", "optB88-vdW single point on a slab in our DFT code, with a search for lower electronic states, 2 runs (64 to 66 atoms): 23 to 60 s each on 16 vCPUs (AMD EPYC, Intel Xeon).", "RPBE single point on a slab in our DFT code, with a search for lower electronic states, 2 runs (64 to 66 atoms): 12 to 22 s each on 16 vCPUs (AMD EPYC).", "searches for saddles and their ends with a learned potential, and not DFT (66 atoms): 7 s on one shared H100.", "rev-vdW-DF2 force constants of an adsorbate by finite differences in our DFT code (66 atoms): 113 s on 16 vCPUs (AMD EPYC)."]}